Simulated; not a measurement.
{"formula": "CsZnAuS2", "space_group": "Cmme", "property": "orbital make-up of the electronic states", "method": {"name": "r²SCAN+rVV10, with Löwdin's projections of the states", "program": "our DFT code", "known_error": "In our tests on 61 crystals, our DFT code and VASP agreed within 0.05 eV on a centre and 1 point on a share nine times in ten, but another choice of orbitals often changes a share by 10 to 60% of itself, and typically moves a centre by 0.1 eV, or by 0.3 for an early metal's d and 0.7 for a metal's p."}, "notes": ["Our DFT code projects the states on free atoms' orbitals, made orthogonal by Löwdin's method, and our own script averages over energy, so counts and shares are approximate.", "A shell's centre is the mean energy of the middle 80% of its filled states, over all its element's atoms, and its marks are the means around their 10% and 90% points. Its count includes its share of the bonds, so a formally empty shell has one too.", "In our tests against measurement (in arXiv:1505.05245 and arXiv:2007.11150), r²SCAN put the d states of Zn and Cd 1.6 to 3.2 eV too high.", "Energies are from the valence-band top, and states are counted down to −12 eV, or −17 for Cs 5p, Zn 3d and S 3p. A shell may have gaps between its marks, so its centre is a mean and needn't be a level. Weight in a distant band can pull a mark far out, and the centre too.", "The shares of the highest filled and the lowest empty state are means over any states that are degenerate with them. Those within 0.3 eV can differ, since a flatter band nearby can outweigh that state.", "The empty d shell of Cs isn't projected on, so the other atoms' shares take in part of that weight.", "These states are calculated without spin–orbit coupling, which would split Au 5d and Cs 5p.", "The remaining notes are on the crystal's structure and ground state.", "The gap in r²SCAN+rVV10 is typically 20 to 30% too narrow, by our tests.", "With spin–orbit coupling a gap in r²SCAN+rVV10 is usually too narrow, so it needn't be nearer the real one than the gap without."], "caution": "Some of these results are doubtful; see the notes after them.", "values": {"filled_shells": {"Cs 5p": {"electrons_per_atom": 6.0, "centre_eV": -8.79, "lower_mark_eV": -9.0, "upper_mark_eV": -8.3}, "Zn 3d": {"electrons_per_atom": 10.0, "centre_eV": -6.72, "lower_mark_eV": -7.0, "upper_mark_eV": -5.9}, "Au 5d": {"electrons_per_atom": 9.6, "centre_eV": -3.49, "lower_mark_eV": -5.1, "upper_mark_eV": -1.7}, "S 3p": {"electrons_per_atom": 5.1, "centre_eV": -2.98, "lower_mark_eV": -5.9, "upper_mark_eV": -1.1}}, "shares_within_0.3_eV_of_the_valence_band_top_percent": {"Au 5d": 51, "S 3p": 29, "Zn 3d": 1, "the rest": 20}, "shares_within_0.3_eV_of_the_conduction_band_bottom_percent": {"S 3p": 5, "Au 5d": 1, "the rest": 94}, "shares_of_the_highest_filled_state_percent": {"Au 5d": 54, "S 3p": 27, "the rest": 20}, "shares_of_the_lowest_empty_state_percent": {"S 3p": 3, "the rest": 97}}, "structure": {"cell": {"a": 6.083, "b": 13.273, "c": 6.344}, "sites": [["Cs", "4g", 0, 0.25, 0.2669], ["Zn", "4a", 0.25, 0, 0], ["Au", "4d", 0, 0, 0.5], ["S", "8m", 0, 0.0992, 0.8027]], "relaxed_in": "r²SCAN+rVV10", "starting_structure": "a calculated one, made by putting other elements into a structure from the Materials Project or the Crystallography Open Database and relaxing it with the learned potential PET-OMat"}, "ground_state": {"method": "r²SCAN+rVV10", "program": "our DFT code", "energy_above_hull_meV_per_atom": 0, "magnetic_order": "none"}, "notes_on_the_results": {"notes": ["The highest energy at which Cs 5p holds most of the states is −8.48 eV, and the next band begins 1.20 eV above that.", "The rest of the states lies in shells that aren't named, such as most elements' outer s, or in no orbital, as between the atoms. At the conduction-band bottom it is so large that the named shells are a poor description. Most metals' empty p shells aren't projected on, so their neighbours' counts and shares take in part of that weight."]}, "run_times": {"this_property": ["Our DFT code, r²SCAN+rVV10 single point with density of states (10 atoms, 100 k-points, 900-point k-mesh for the density of states): 16 s on 16 vCPUs (AMD EPYC)."]}}